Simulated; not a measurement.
{"formula": "MgAg2Zn", "space_group": "Fm-3m", "property": "relaxed structure and formation energy", "method": {"name": "r²SCAN", "program": "dft", "known_error": "On alloys and other crystals with few anions or none in our tests, it missed measured formation enthalpies by 0.05 eV per atom and volumes by 1.5% on average."}, "notes": ["A learned potential took the relaxation's first steps, and DFT finished it. No distortion of lower symmetry was looked for, except any that an order of spins or orbitals brings, so the crystal may be unstable against one.", "The hull is built from a list of measured and predicted phases of these elements, in the same method. Most of those were relaxed by a learned potential and then loosely by DFT, which in a few left the potential's cell as it was.", "In our tests the cohesive energies of 22 transition metals missed by 0.4 eV per atom on average, and a compound carries its elements' errors in proportion.", "The states at the Fermi level are averaged over about 0.1 eV.", "The formation energy is relative to hcp Mg, fcc Ag and hcp Zn.", "Our list of phases has no other structure of this formula, so none was compared."], "structure": {"cell": {"a": 6.421}, "sites": [["Mg", "4a", 0, 0, 0], ["Ag", "8c", 0.25, 0.25, 0.25], ["Zn", "4b", 0.5, 0.5, 0.5]], "relaxed_in": "r²SCAN", "before_relaxation": {"source": "a measured one from the Crystallography Open Database", "space_group": "Fm-3m", "cell": {"a": 6.452}, "sites": [["Mg", "4a", 0, 0, 0], ["Ag", "8c", 0.25, 0.25, 0.25], ["Zn", "4b", 0.5, 0.5, 0.5]]}}, "values": {"formation_energy_eV_per_atom": -0.134, "energy_above_hull_meV_per_atom": 4, "cohesive_energy_eV_per_atom": 2.36, "band_gap_eV": 0.0, "states_at_fermi_level_per_eV_per_atom": 0.25, "unenhanced_sommerfeld_coefficient_mJ_per_K2_per_mol_of_atoms": 0.6, "density_g_per_cm3": 7.66, "volume_Å3_per_atom": 16.55, "magnetic_order": "none", "dimensions_of_bonding": 3, "is_polar": false, "nearest_neighbours_Å": {"Ag–Zn": 2.78, "Mg–Ag": 2.78}, "neighbours": {"Mg": "8 Ag at 2.78 Å and 6 Zn at 3.21 Å", "Ag": "4 Zn at 2.78 Å, 4 Mg at 2.78 Å and 6 Ag at 3.21 Å", "Zn": "8 Ag at 2.78 Å and 6 Mg at 3.21 Å"}, "lowest_mixture_of_other_formulas": [{"formula": "MgAg3", "space_group": "Cmcm", "share_of_atoms": 0.509, "formation_energy_eV_per_atom": -0.13, "structure_is_by_analogy": true}, {"formula": "Mg2AgZn3", "space_group": "R-3m", "share_of_atoms": 0.368, "formation_energy_eV_per_atom": -0.176, "structure_is_from": "Alexandria"}, {"formula": "Ag6Zn7", "space_group": "R-3m", "share_of_atoms": 0.123, "formation_energy_eV_per_atom": -0.052, "structure_is_from": "Alexandria"}], "energy_above_that_mixture_meV_per_atom": 4}, "measured": ["Measured at an unlisted temperature: a = 6.452 Å (Matsuo et al., Acta Metallurgica, 1977; COD 1509668). The relaxed volume is 1.4% smaller.", "Measured: volume 16.78 Å³/atom (diffraction)."], "notes_on_the_results": {"notes": ["The relaxed crystal is itself among the listed phases, one from the Materials Project, and the Materials Project or the COD lists a sample in its space group.", "No lower state came from starting with parallel spins."]}, "run_times": {"relaxation_and_ground_state": ["r²SCAN single point, 4 runs (4 atoms): from 3 s (5×5×5 k-mesh, spin-polarised) to 4 s (8×8×8 k-mesh, spin-polarised, light settings) on 4 vCPUs (AMD EPYC), summing to 14 s.", "r²SCAN relaxation, 2 runs (4 atoms): 11 s (8×8×8 k-mesh, 3 steps) and 28 s (15×15×15 k-mesh, 4 steps) on 4 vCPUs (AMD EPYC).", "r²SCAN single point with band energies (4 atoms, 9×9×9 k-mesh, bands at 132 k-points): 5 s on 4 vCPUs (AMD EPYC).", "Together these used 3.9 vCPU-minutes."]}}